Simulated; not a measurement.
{"formula": "GaAl3N4", "space_group": "P-43m", "property": "pair of antisites", "of": {"defect": "Al and Ga on each other's sites", "charge": 0}, "method": {"name": "r²SCAN supercell, relaxed in a fixed cell", "program": "dft", "known_error": "It wasn't checked against measurement; in our tests larger cells changed it by up to 0.52 eV, and may change it by more where the two atoms aren't neighbours or leave their sites."}, "notes": ["Two nearby atoms of unlike elements, from among Al and Ga, were exchanged in a supercell of 96 atoms that repeats every 10.8 Å, and all atoms were relaxed in the fixed cell.", "Only the neutral defect was calculated, though in a crystal with a gap a charged one may cost less.", "The remaining notes are on the crystal's structure and ground state.", "The gap in r²SCAN is typically 20 to 30% too narrow, by our tests."], "caution": "The crystal's structure or ground state is in some doubt; see the notes after the results.", "structure": {"cell": {"a": 4.401}, "sites": [["Ga", "1a", 0, 0, 0], ["Al", "3c", 0, 0.5, 0.5], ["N", "4e", 0.2555, 0.2555, 0.2555]], "relaxed_in": "r²SCAN", "starting_structure": "a calculated one from the Open Quantum Materials Database"}, "values": {"energy_to_exchange_two_nearby_atoms_eV": 0.01}, "ground_state": {"method": "r²SCAN", "program": "dft", "energy_above_hull_meV_per_atom": 20, "magnetic_order": "none"}, "notes_on_the_results": {"notes": ["The pair is Al–Ga (3.11 Å), whose exchange takes 0.01 eV.", "The mean distance to the atoms that were nearest to each site goes from 1.89 to 1.95 Å with Ga on Al's site (4 N) and from 1.95 to 1.89 Å with Al on Ga's site (4 N).", "The crystal's gap in r²SCAN is 4.00 eV, and the swap leaves no level deep in it, and no free electrons or holes.", "A learned potential (PET-OMat) gave DFT its first guess, and found no other low minimum by pushing the atoms around this pair, leaving aside any in which it goes back.", "The remaining notes are on the crystal's structure and ground state.", "Another structure of this formula, one from Alexandria in space group Pmn2_1, lies 18 meV per atom below the crystal."]}, "run_times": {"this_property": ["The learned potential PET-OMat, relaxations of a supercell with an antisite pair (96 atoms, 1 defect position): 27 s on 16 vCPUs (AMD EPYC).", "r²SCAN relaxation in a fixed cell, 2 runs (96 atoms, 6 k-points, 4 steps): 17 to 19 s each on 16 vCPUs (AMD EPYC).", "r²SCAN single point, 3 runs (96 atoms): from 25 s (6 k-points, spin-polarised) to 49 s (3×3×3 k-mesh) on 16 vCPUs (AMD EPYC), summing to 99 s.", "r²SCAN single point, 2 runs (8 atoms): 6 s (72 k-points) and 12 s (324 k-points) on 4 vCPUs (AMD EPYC).", "Together these used 44 vCPU-minutes.", "Its runs, timed or not, include those on the perfect crystal."]}}